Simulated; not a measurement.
{"formula": "Sc5Ga3", "space_group": "P6_3/mcm", "property": "relaxed structure and ground state", "method": {"name": "r²SCAN0", "program": "dft", "in_general": "The crystal is relaxed with density functional theory in a plane-wave PAW code, using r²SCAN0, a hybrid of r²SCAN with a quarter of exact exchange, with spin. DFT starts from a learned potential's guess (PET-MAD or PET-OMat) where that lies near the starting structure, and from the starting structure too where the guess goes far. A few collinear magnetic orders are tried wherever a moment survives, and the relaxation keeps the starting symmetry unless such an order lowers it. All this is at 0 K, for perfectly ordered crystals, without zero-point energy, spin–orbit coupling, a Hubbard U or long-range dispersion forces. Here r²SCAN relaxes each crystal first and searches its magnetic orders. r²SCAN0 then relaxes it again on a coarser k-mesh, and its energy is corrected to the usual mesh by the change that r²SCAN shows between the two. In HSE06, where we tested it, that leaves an error of about 2 meV per atom in an insulator, and up to 20 in a metal. Where both functionals give a crystal no moments and a gap of over 0.15 eV, and r²SCAN shows that the coarser mesh displaces its structure, that is corrected in the same way."}, "notes": ["r²SCAN0 began from r²SCAN's result, and ran on a coarser k-mesh. Its energy is corrected to the usual mesh by the change that r²SCAN shows between the two, which in a metal leaves it uncertain by 5 to 20 meV per atom."], "structure": {"cell": {"a": 8.073, "c": 5.995}, "sites": [["Sc", "4d", "1/3", "2/3", 0], ["Sc", "6g", 0.2537, 0, 0.25], ["Ga", "6g", 0.6101, 0, 0.25]], "relaxed_in": "r²SCAN0", "starting_structure": "a calculated one from the Materials Project", "before_relaxation": {"space_group": "P6_3/mcm", "cell": {"a": 8.092, "c": 5.948}, "sites": [["Sc", "4d", "1/3", "2/3", 0], ["Sc", "6g", 0.2447, 0, 0.25], ["Ga", "6g", 0.603, 0, 0.25]]}}, "values": {"volume_Å3_per_atom": 21.15, "density_g_per_cm3": 4.26, "formation_energy_eV_per_atom": -0.613, "band_gap_eV": 0.0, "magnetic_order": "none"}, "notes_on_the_results": {"notes": ["Relaxed Sc₅Ga₃: space group P6_3/mcm, 16 atoms in the primitive cell, 21.15 Å³ per atom, 4.26 g/cm³", "Neighbours: Sc1 has 6 Ga at 2.91 Å and 8 Sc (2 at 3.00 and 6 at 3.41 Å). Sc2 has 5 Ga (2 at 2.77, 1 at 2.88 and 2 at 3.19 Å) and 10 Sc (4 at 3.41, 2 at 3.55 and 4 at 3.63 Å). Ga has 9 Sc at 2.77 to 3.19 Å. The shortest Ga–Ga distance is 3.48 Å.", "Formation energy: −0.613 eV per atom, from hcp Sc (space group P6_3/mmc, ferromagnetic in the lowest state that our search found in r²SCAN0, unlike the real metal) and α-Ga (space group Cmce).", "Magnetism: no moments. No lower state with moments came from a search in r²SCAN.", "r²SCAN had relaxed the crystal to 21.00 Å³ per atom.", "Band gap (r²SCAN0): none, so it is a metal."]}, "run_times": {"this_calculation": ["The learned potential PET-MAD, first guess at the structure, which DFT may not use (16 atoms): 12 s on 4 vCPUs (Intel Xeon).", "r²SCAN single point, 11 runs (16 atoms): from 9 s (45 k-points) to 52 s (150 k-points, spin-polarised, light settings) on 4 vCPUs (AMD EPYC), summing to 4.6 min.", "r²SCAN single point, 9 runs (spin-polarised, light settings): from 19 s (16 atoms, 150 k-points) to 81 s (32 atoms, 108 k-points) on 16 vCPUs (AMD EPYC), summing to 7.3 min.", "r²SCAN relaxation, 2 runs (16 atoms, 150 k-points, spin-polarised, 6 steps): 22 to 34 s each on 16 vCPUs (AMD EPYC).", "r²SCAN0 relaxation (16 atoms, 45 k-points, 6 steps): 7.3 min on 16 vCPUs (AMD EPYC).", "Together these used 4.5 vCPU-hours."]}}